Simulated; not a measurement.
{"formula": "MnRhIr4", "space_group": "C2/m", "property": "magnetic moments under pressure", "method": {"name": "r²SCAN, from cells of slightly less and more volume with the shape and atoms relaxed, at 0 K", "program": "dft", "known_error": "In our tests of r²SCAN on three strongly magnetic metals, the net moment's fall with pressure was within 12% of the measured one in two of them, but three times too small in YFe₂, and in 29 crystals whose d ln m/d ln V was 1 or more, another meta-GGA found no magnetic order in half, and typically differed by a factor of two in the rest."}, "notes": ["The values leave out spin–orbit coupling.", "The remaining notes are on the crystal's structure and ground state.", "r²SCAN can give a metal moments that are too large, or that the real one lacks, and can choose the wrong order."], "caution": "The crystal's structure or ground state is in some doubt; see the notes after the results.", "structure": {"cell": {"a": 4.692, "b": 8.085, "c": 4.685, "beta": 109.5}, "sites": [["Mn", "2a", 0, 0, 0], ["Rh", "2d", 0, 0.5, 0.5], ["Ir", "4g", 0, 0.3326, 0], ["Ir", "4h", 0, 0.1659, 0.5]], "relaxed_in": "r²SCAN", "starting_structure": "a calculated one from the Alexandria database"}, "values": {"log_moment_slope_with_log_volume": 1.06, "hydrostatic_bulk_modulus_GPa": 299}, "ground_state": {"method": "r²SCAN", "program": "dft", "energy_above_hull_meV_per_atom": 24, "magnetic_order": "antiferromagnetic"}, "notes_on_the_results": {"notes": ["With 2% less and more volume (steps of 0.02 in ln V), and the shape and atoms relaxed, in the same magnetic order, the pressure changes by +6.28 and −5.68 GPa, which is a bulk modulus of 299 GPa. Each 1% of volume changes a by 0.34%, b by 0.33% and c by 0.34%, and the angles too.", "The integral of the spin density's size, which is 0.74 μB per atom, changes by −2.17% when squeezed and by +2.05% when stretched, so d ln m/d ln V is 1.06.", "The remaining notes are on the crystal's structure and ground state.", "A non-collinear magnetic order, of which none was calculated, is likely to be lower.", "In its magnetic order, a distortion shifts atoms by up to 0.02 Å, which is averaged out in the structure that is given."]}, "run_times": {"this_property": ["r²SCAN relaxation in a fixed cell, 7 runs (24 atoms, 252 k-points, spin-polarised): from 73 s (3 steps) to 4.5 min (4 steps) on 16 vCPUs, summing to 18 min."]}}